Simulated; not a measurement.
{"formula": "K3IrO3", "space_group": "P6_3/mmc", "property": "band gap", "method": {"name": "HSE06, without phonons or spin–orbit coupling, but for the values that name the coupling", "program": "dft", "known_error": "We have no test on such crystals, and in our tests on nine compounds of Pd, Pt or Ir without moments, none an oxide, fluoride or chloride, HSE06 missed the measured gap by 0.3 eV on average, either way."}, "notes": ["If this gap lies between the filled and the empty d levels of Ir, excitations within that shell can absorb light far below it.", "The change that spin–orbit coupling makes to the gap is from HSE06 made self-consistent with it."], "values": {"band_gap_eV": 2.52, "gap_type": "indirect", "valence_top_at": "K", "conduction_bottom_at": "Γ", "least_direct_gap_eV": 2.57, "least_direct_gap_at": "Γ", "band_gap_with_spin_orbit_eV": 2.53, "gap_type_with_spin_orbit": "direct, or nearly so", "least_direct_gap_with_spin_orbit_eV": 2.53}, "structure": {"cell": {"a": 7.99, "c": 5.434}, "sites": [["K", "6h", 0.8182, 0.6364, 0.25], ["Ir", "2c", "1/3", "2/3", 0.25], ["O", "6h", 0.1998, 0.3996, 0.25]], "relaxed_in": "r²SCAN", "starting_structure": "a calculated one from the Alexandria database"}, "ground_state": {"method": "r²SCAN", "program": "dft", "energy_above_hull_meV_per_atom": 101, "band_gap_eV": 1.32, "band_gap_with_spin_orbit_eV": 1.26, "magnetic_order": "none"}, "run_times": {"this_property": ["HSE06 single point with band energies (14 atoms, 80 k-points, bands at 4 k-points): 30 s on 16 vCPUs (Intel Xeon).", "HSE06 single point (14 atoms, 3×3×3 k-mesh): 12 s on 16 vCPUs (Intel Xeon).", "HSE06+SOC single point (14 atoms, 3×3×3 k-mesh): 2.2 min on 16 vCPUs (Intel Xeon).", "Together these used 47 vCPU-minutes."]}}